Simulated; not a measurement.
{"formula": "La2O2(SO4)", "space_group": "C2/c", "property": "sound speeds, the Debye temperature, and rough estimates of the thermal conductivity", "method": {"name": "Christoffel's equation for sound, starting from the crystal as relaxed in vdW-DF2", "program": "VASP 6.6.1", "run_in": "vdW-DF2", "by_quantity": ["Debye temperature, longitudinal speed of sound, transverse speed of sound: vdW-DF2, from the elastic constants"], "in_general": "The elastic constants, from strained cells in the ground state's own method, give the speeds and the Debye temperature. Cahill's model gives the conductivity of a glass, and Slack's formula a rough one for the crystal, with no scattering calculated and the anharmonicity guessed from Poisson's ratio. In our test on 51 measured crystals, with r²SCAN's elastic constants, Slack's was typically off by a factor of 2.6, either way. The ground state's own program gives the stresses. Our own scripts fit the elastic constants to them, and apply the published formulas."}, "values": {"longitudinal_sound_speed_of_a_polycrystal_in_km/s": 5.4, "shear_sound_speed_of_a_polycrystal_in_km/s": 2.73, "Debye_mean_of_the_sound_speeds_in_km/s": 3.05, "highest_sound_speed_in_any_direction_in_km/s": 5.67, "lowest_sound_speed_in_any_direction_in_km/s": 2.4, "acoustic_impedance_of_a_polycrystal_in_MRayl": 27.6, "Debye_temperature_from_the_elastic_constants_in_K": 371, "least_lattice_thermal_conductivity_at_300_K_by_Cahill's_model_in_W/(m_K)": 0.9, "lattice_thermal_conductivity_at_300_K_by_Slack's_formula_in_W/(m_K)": 2.2}, "structure": {"cell": {"a": 14.674, "b": 4.386, "c": 8.585, "beta": 107.23}, "sites": [["La", "8f", 0.1673, 0.0058, 0.0832], ["S", "4e", 0, 0.4435, 0.25], ["O", "8f", 0.0008, 0.2406, 0.3934], ["O", "8f", 0.0887, 0.3653, 0.7936], ["O", "8f", 0.2473, 0.4871, 0.6236]], "relaxed_in": "vdW-DF2", "starting_structure": "a calculated one from the Materials Project"}, "notes_on_the_results": {"notes": ["Sound, from the elastic constants by VASP's vdW-DF2: in a polycrystal 5.40 km/s lengthwise and 2.73 in shear, from a bulk modulus of 98.1 GPa, a shear modulus of 38.2 GPa and a density of 5.11 g/cm³. Its acoustic impedance is 27.6 MRayl.", "The three waves' speeds in km/s are 5.28, 2.70 and 2.48 along a; 5.36, 3.34 and 2.43 along b; 5.36, 3.33 and 2.86 along c. Over all directions they range from 2.40 to 5.67.", "Debye temperature: 371 K, from a mean speed of 3.05 km/s, which is over the single crystal's directions and weights the slowest waves most.", "Cahill's model gives 0.90 W/(m K) at 300 K for the conductivity that its lattice would have as a glass, which is roughly the least that it could have.", "Slack's formula gives 2.2 W/(m K) at 300 K, for 18 atoms in the primitive cell and a Grüneisen parameter of 1.96, which is only guessed from Poisson's ratio, 0.33. No scattering of phonons was calculated."]}, "run_times": {"this_calculation": ["The learned potential PET-OMat, finite-difference Hessian to precondition DFT's relaxation, 9 runs (18 atoms): 11 to 14 s each on 4 vCPUs (AMD EPYC), summing to 1.9 min.", "VASP, vdW-DF2 relaxation in a fixed cell for the elastic constants, 9 runs (18 atoms, 80 k-points): from 3.7 min (3 steps) to 10 min (4 steps) on 32 vCPUs, summing to 66 min.", "Together these used 36 vCPU-hours."]}}